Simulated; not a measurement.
{"formula": "FeIr3", "space_group": "Pm-3m", "property": "shifts of the vibrations at Γ with pressure", "method": {"name": "harmonic modes at Γ, from force constants by displacements in r²SCAN, in cells with 2% less and more volume, with the shape and atoms relaxed, in the same magnetic order", "program": "The DFT code, with our own scripts for the modes and their slopes", "known_error": "In our only test on a metal, Sb, the slope was nearly twice the measured one, while in 14 insulators without moments, half of 62 measured slopes, all under 10 cm⁻¹ per GPa, were met within 0.4."}, "notes": ["A Grüneisen parameter is −d ln ν/d ln V, and a slope is that times the frequency over the bulk modulus, both at zero pressure and 0 K.", "In our tests, two codes' Grüneisen parameters differed by up to 0.15 for lines above 170 cm⁻¹, and mostly by up to 0.4 for those from 90 to 150, and none under 90 was compared. For a line near 90 cm⁻¹ that pressure softens fast, they were −5.9 and −4.4.", "The magnetic order lowers the symmetry, and so splits some lines. Their means are given.", "The k-points can move a metal's low modes far: in our tests a denser mesh raised one by half in one metal, and made a large imaginary one real in another.", "The values leave out spin–orbit coupling.", "The remaining notes are on the crystal's structure and ground state.", "A real form can lie above another if it is made at high pressure or temperature. DFT can also misrank two forms, as r²SCAN puts rutile above anatase, and hcp Co above bcc.", "r²SCAN puts the magnetic metals Cr, Fe and Co too low in energy beside many of their compounds, so one that has been made can seem unstable, most of all where that element is among its competing phases.", "r²SCAN can give a metal moments that are too large, or that the real one lacks, and can choose the wrong order."], "caution": "Some of these results are doubtful; see the notes after them.", "structure": {"cell": {"a": 3.806}, "sites": [["Fe", "1a", 0, 0, 0], ["Ir", "3c", 0, 0.5, 0.5]], "relaxed_in": "r²SCAN", "starting_structure": "a calculated one from the Materials Project"}, "values": {"highest_mode_slope_cm-1_per_GPa": 1.9, "highest_mode_gruneisen_parameter": 3.15, "least_gruneisen_parameter_of_modes_from_50_cm-1": 3.15, "modes": [{"frequency_cm-1": 104, "symmetry": "T2u", "allowed_in": "neither Raman nor infrared", "gruneisen_parameter": 3.2, "slope_cm-1_per_GPa": 1.1, "kinetic_energy_and_motion": "Ir 100%"}, {"frequency_cm-1": 161, "symmetry": "T1u", "allowed_in": "infrared", "gruneisen_parameter": 3.2, "slope_cm-1_per_GPa": 1.7, "kinetic_energy_and_motion": "Ir 87%"}, {"frequency_cm-1": 186, "symmetry": "T1u", "allowed_in": "infrared", "gruneisen_parameter": 3.15, "slope_cm-1_per_GPa": 1.9, "kinetic_energy_and_motion": "Fe 78%, Ir 22%"}], "bulk_modulus_GPa": 305}, "ground_state": {"method": "r²SCAN", "program": "dft", "energy_above_hull_meV_per_atom": 31, "magnetic_order": "antiferromagnetic"}, "notes_on_the_results": {"notes": ["If it's really a metal, free electrons largely hide the infrared lines.", "A separate calculation of its harmonic spectrum, by frozen waves, found no imaginary mode at its own wavevectors.", "The remaining notes are on the crystal's structure and ground state.", "Another structure of this formula, one from the Materials Project in space group I4/mmm, lies 16 meV per atom below the crystal.", "In its magnetic order, a distortion strains the crystal by up to 0.6%, which is averaged out in the structure that is given."]}, "run_times": {"this_property": ["r²SCAN relaxation in a fixed cell, 5 runs (8 atoms, 810 k-points, spin-polarised, 1 step): 15 to 16 s each on 16 vCPUs (AMD EPYC), summing to 76 s.", "r²SCAN finite-difference Γ-point phonons with their ground state, 3 runs (8 atoms, 810 k-points, spin-polarised): 5.2 to 6.0 min each on 16 vCPUs (AMD EPYC), summing to 17 min.", "Together these used 4.9 vCPU-hours."]}}